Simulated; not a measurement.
{"formula": "Th(SO4)2·9H2O", "space_group": "P2_1/m", "property": "electric field gradients and quadrupole couplings", "method": {"name": "r²SCAN+rVV10", "program": "dft", "known_error": "In our tests on 74 crystals, 83 quadrupole couplings of various elements lay typically 10% from the measured ones, and within 25% four times in five, though small ones can be far off."}, "notes": ["The gradients are for atoms at rest. Vzz is the tensor's principal value of largest size. A coupling is the size of eQVzz/h, for the isotope's tabulated quadrupole moment Q (Stone, IAEA, INDC(NDS)-0833, 2021). A site's number counts its element's sites in the structure's order.", "Spin–orbit coupling is left out, which can move the gradients at and beside Th. In our tests it moved some heavy elements' by next to nothing, and Bi's in Bi₂Se₃ by over half.", "We haven't compared a gradient at Th with measurement, so the known error doesn't cover it.", "Our tests had no ²H. Where water or a CH₃, NH₃ or NH₄ group turns, a measured coupling is an average, and can be far smaller.", "The remaining notes are on the crystal's structure and ground state.", "In a crystal of molecules, the gap in r²SCAN+rVV10 was typically 35 to 45% narrower than by G₀W₀ in our tests."], "values": {"sites": {"Th": {"Vzz_1e21_V_per_m2": 8.56, "asymmetry": 0.32, "isotope": "229Th", "quadrupole_coupling_size_MHz": 644, "highest_NQR_line_MHz": 190}, "H1": {"Vzz_1e21_V_per_m2": 3.38, "asymmetry": 0.14, "isotope": "2H", "quadrupole_coupling_size_MHz": 0.234, "highest_NQR_line_MHz": 0.183}, "H2": {"Vzz_1e21_V_per_m2": 2.49, "asymmetry": 0.14, "isotope": "2H", "quadrupole_coupling_size_MHz": 0.172, "highest_NQR_line_MHz": 0.136}, "H3": {"Vzz_1e21_V_per_m2": 4.05, "asymmetry": 0.13, "isotope": "2H", "quadrupole_coupling_size_MHz": 0.28, "highest_NQR_line_MHz": 0.219}, "H4": {"Vzz_1e21_V_per_m2": 3.36, "asymmetry": 0.15, "isotope": "2H", "quadrupole_coupling_size_MHz": 0.232, "highest_NQR_line_MHz": 0.183}, "H5": {"Vzz_1e21_V_per_m2": 3.32, "asymmetry": 0.12, "isotope": "2H", "quadrupole_coupling_size_MHz": 0.229, "highest_NQR_line_MHz": 0.179}, "H6": {"Vzz_1e21_V_per_m2": 3.36, "asymmetry": 0.12, "isotope": "2H", "quadrupole_coupling_size_MHz": 0.232, "highest_NQR_line_MHz": 0.181}, "H7": {"Vzz_1e21_V_per_m2": 3.98, "asymmetry": 0.13, "isotope": "2H", "quadrupole_coupling_size_MHz": 0.275, "highest_NQR_line_MHz": 0.215}, "H8": {"Vzz_1e21_V_per_m2": 3.45, "asymmetry": 0.14, "isotope": "2H", "quadrupole_coupling_size_MHz": 0.238, "highest_NQR_line_MHz": 0.187}, "H9": {"Vzz_1e21_V_per_m2": 3.47, "asymmetry": 0.14, "isotope": "2H", "quadrupole_coupling_size_MHz": 0.24, "highest_NQR_line_MHz": 0.188}, "S": {"Vzz_1e21_V_per_m2": 1.15, "asymmetry": 0.6, "isotope": "33S", "quadrupole_coupling_size_MHz": 1.93, "highest_NQR_line_MHz": 1.02}, "O1": {"Vzz_1e21_V_per_m2": -13.4, "asymmetry": 0.74, "Vzz_axis": "at 85° to the line to its nearest atom, an H", "isotope": "17O", "quadrupole_coupling_size_MHz": 8.31, "highest_NQR_line_MHz": 2.29}, "O2": {"Vzz_1e21_V_per_m2": -13.4, "asymmetry": 0.74, "Vzz_axis": "at 85° to the line to its nearest atom, an H", "isotope": "17O", "quadrupole_coupling_size_MHz": 8.29, "highest_NQR_line_MHz": 2.29}, "O3": {"Vzz_1e21_V_per_m2": -13.8, "asymmetry": 0.65, "Vzz_axis": "at 88° to the line to its nearest atom, an H", "isotope": "17O", "quadrupole_coupling_size_MHz": 8.54, "highest_NQR_line_MHz": 2.39}, "O4": {"Vzz_1e21_V_per_m2": -13.8, "asymmetry": 0.67, "Vzz_axis": "at 88° to the line to its nearest atom, an H", "isotope": "17O", "quadrupole_coupling_size_MHz": 8.52, "highest_NQR_line_MHz": 2.38}, "O5": {"Vzz_1e21_V_per_m2": -12.4, "asymmetry": 0.68, "Vzz_axis": "at 89° to the line to its nearest atom, an H", "isotope": "17O", "quadrupole_coupling_size_MHz": 7.69, "highest_NQR_line_MHz": 2.14}, "O6": {"Vzz_1e21_V_per_m2": -15.8, "asymmetry": 0.68, "Vzz_axis": "at 87° to the line to its nearest atom, an H", "isotope": "17O", "quadrupole_coupling_size_MHz": 9.77, "highest_NQR_line_MHz": 2.73}, "O7": {"Vzz_1e21_V_per_m2": 13.6, "asymmetry": 0.06, "Vzz_axis": "towards a neighbouring S", "isotope": "17O", "quadrupole_coupling_size_MHz": 8.4, "highest_NQR_line_MHz": 2.52}, "O8": {"Vzz_1e21_V_per_m2": 13.3, "asymmetry": 0.16, "Vzz_axis": "towards a neighbouring S", "isotope": "17O", "quadrupole_coupling_size_MHz": 8.24, "highest_NQR_line_MHz": 2.46}, "O9": {"Vzz_1e21_V_per_m2": 14.1, "asymmetry": 0.04, "Vzz_axis": "towards a neighbouring S", "isotope": "17O", "quadrupole_coupling_size_MHz": 8.75, "highest_NQR_line_MHz": 2.62}, "O10": {"Vzz_1e21_V_per_m2": 13.7, "asymmetry": 0.08, "Vzz_axis": "towards a neighbouring S", "isotope": "17O", "quadrupole_coupling_size_MHz": 8.46, "highest_NQR_line_MHz": 2.54}}}, "structure": {"cell": {"a": 7.271, "b": 12.293, "c": 7.775, "beta": 100.03}, "sites": [["Th", "2e", 0.2385, 0.25, 0.2135], ["H", "4f", 0.0309, 0.6056, 0.6057], ["H", "4f", -0.001, 0.1198, 0.9051], ["H", "4f", 0.2058, 0.6231, 0.3547], ["H", "4f", 0.169, 0.0576, 0.4596], ["H", "4f", 0.1869, 0.6853, 0.8795], ["H", "4f", 0.1841, 0.0506, 0.9694], ["H", "4f", 0.3031, 0.5986, 0.1996], ["H", "4f", 0.4361, 0.1862, 0.5835], ["H", "4f", 0.4438, 0.1861, 0.9156], ["S", "4f", 0.3843, 0.5309, 0.7433], ["O", "2e", 0.4406, 0.25, 0.5089], ["O", "2e", 0.4516, 0.25, 0.9918], ["O", "2e", 0.891, 0.25, 0.1522], ["O", "4f", 0.1027, 0.1204, 0.4003], ["O", "4f", 0.1164, 0.1161, -0.0053], ["O", "4f", 0.1862, 0.6241, 0.2285], ["O", "4f", 0.2518, 0.5578, 0.5813], ["O", "4f", 0.3011, 0.5593, 0.8975], ["O", "4f", 0.44, 0.0935, 0.2538], ["O", "4f", 0.4291, 0.0863, 0.745]], "relaxed_in": "r²SCAN+rVV10", "starting_structure": "a measured one from the Crystallography Open Database"}, "ground_state": {"method": "r²SCAN+rVV10", "program": "dft", "energy_above_hull_meV_per_atom": 0, "magnetic_order": "none"}, "notes_on_the_results": {"notes": ["By Löwdin's projections, O3's p orbital along the axis of Vzz holds 1.93 electrons, and the two across it 1.56 each on average; O6's p orbital along the axis of Vzz holds 1.97 electrons, and the two across it 1.55 each on average; O9's p orbital along the axis of Vzz holds 1.43 electrons, and the two across it 1.79 each on average. These counts move charge from anions to cations, so they compare only between sites with like neighbours, and to about 0.03 electron. In our tests such counts followed large changes of a gradient, but not always those of about 10%."]}, "run_times": {"this_property": ["r²SCAN+rVV10 single point with electric field gradients (76 atoms, 60 k-points): 22 s on 16 vCPUs (AMD EPYC).", "r²SCAN+rVV10 single point (76 atoms, 60 k-points): 28 s on 16 vCPUs (AMD EPYC).", "Together these used 13 vCPU-minutes."]}}